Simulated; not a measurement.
{"formula": "Li2AcReN4", "space_group": "Pmn2_1", "property": "effective masses", "method": {"name": "r²SCAN without spin–orbit coupling or phonons, as the bare bands' conductivity masses, averaged over each edge's carriers at 300 K", "program": "The DFT code and BoltzTraP2 26.3.1", "known_error": "In our tests against HSE06 with spin–orbit coupling, r²SCAN's mean masses were 8% off for the electrons of 12 semiconductors and 13% off for the holes of nine, which were mostly too light."}, "notes": ["A carrier's mass is the harmonic mean over directions.", "The distance to the next band is the least at one k-point, among the states within 0.1 eV of the edge.", "Coordinates of k are in the reciprocal axes of the conventional cell.", "The remaining notes are on the crystal's structure and ground state.", "The gap in r²SCAN is typically 20 to 30% too narrow, by our tests."], "structure": {"cell": {"a": 7.808, "b": 5.278, "c": 5.324}, "sites": [["Li", "4b", 0.2438, 0.2024, 0], ["Ac", "2a", 0, 0.2336, 0.497], ["Re", "2a", 0, 0.7059, 0.0062], ["N", "2a", 0, 0.3632, 0.9696], ["N", "2a", 0, 0.7485, 0.3448], ["N", "4b", 0.1887, 0.8445, 0.8638]], "relaxed_in": "r²SCAN", "starting_structure": "a calculated one from the Alexandria database"}, "values": {"electron_mass_mₑ": 2.5, "electron_masses_by_direction_mₑ": {"along c": 1.4, "along b": 4.0, "along a": 5.1}, "electron_density_of_states_mass_mₑ": 5.7, "effective_density_of_conduction_states_at_300_K_per_cm3": 3.4e+20, "conduction_bottom_at": "near k = (0.08, 0.5, 0.4)", "distance_to_the_next_conduction_band_eV": 0.0, "hole_mass_mₑ": 1.4, "hole_masses_by_direction_mₑ": {"along a": 0.94, "along b": 1.1, "along c": 6.2}, "hole_density_of_states_mass_mₑ": 2.0, "effective_density_of_valence_states_at_300_K_per_cm3": 7.2e+19, "valence_top_at": "zone-boundary point k = (0, 0.5, 0)", "distance_to_the_next_valence_band_eV": 0.0}, "ground_state": {"method": "r²SCAN", "program": "dft", "energy_above_hull_meV_per_atom": 0, "magnetic_order": "none"}, "run_times": {"this_property": ["r²SCAN single point with band energies, 2 runs (16 atoms, 36 k-points): 17 s (bands at 1 k-point) and 42 s (bands at 54 k-points) on 4 vCPUs (Intel Xeon).", "r²SCAN single point with band energies, 5 runs (16 atoms, 36 k-points): from 24 s (bands at 246 k-points) to 35 s (bands at 320 k-points) on 16 vCPUs (AMD EPYC), summing to 2.4 min.", "BoltzTraP2, band interpolation and Boltzmann transport (16 atoms, 8 bands, 721 irreducible k-points): 22 s on 4 vCPUs (Intel Xeon).", "Together these used 43 vCPU-minutes."]}}